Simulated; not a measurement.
{"title": "K dissolved in AuAl₂", "series": ["Guests in AuAl₂, on the Al site", "Guests in AuAl₂, on the Au site", "K in intermetallic compounds, on a host atom's site"], "method": "Plane-wave PAW DFT in our DFT code, in a neutral periodic cell of the ideal crystal, of fixed size, at 0 K, with no zero-point energy or spin–orbit coupling. The learned potential PET-MAD-S 1.6 proposed starting structures, and gives none of the values. r²SCAN relaxed them with quicker settings: a 2×2×2 k-mesh, a smearing of 0.2 eV, coarser grids, larger cores for a host's late metals, and plane waves that fade out around 390 eV. r²SCAN's energies are single points at those structures, on a 6×6×6 mesh (interpolated from a coarser one) with that cutoff at 450 eV and a search for lower electronic and magnetic states, and are extrapolated from a smearing of 0.1 eV to none. PBEsol, RPBE and optB86b-vdW gave single points on the coarse mesh, with spin only where r²SCAN has moments and with those structures stretched to each one's own lattice, and take r²SCAN's correction for the mesh.", "definitions": "A solution energy is that of putting one guest atom in the crystal, and is positive where that costs energy. The guest comes from body-centred cubic K. A removed host atom goes to a reservoir at either of two limits. Each is where the host meets that pure element (face-centred cubic Au; face-centred cubic Al) or, if that comes first, where the other element's vacancies cost nothing. Each method has its own limits, which are named as in r²SCAN. These are outer bounds, which ignore antisites, the host's other compounds and any that the guest would form. A relaxation volume is by how much the defect would swell a free crystal, from the cell's pressure. The strain energy is roughly what that swelling would take off the solution energy, and hasn't been taken off. A route's highest saddle includes the making of any vacancy, and so is its activation energy in equilibrium, along its easiest direction. Routes and sites that aren't listed aren't compared, and may be lower.", "known_errors": "These solution energies haven't been checked against measurements. In compounds, activation energies were on average 51% off the measured ones, and 9 of 10 were too high. That misses our mark for the values. In tests, a final mesh 1.6 times as dense moved 9 solution energies by 0.03 eV on average (0.9% of their size, and 0.06 eV at most). Cells of twice the size moved 15 solution energies by 0.05 eV on average (1.4% of their size, and 0.19 eV at most). VASP in our DFT code's place moved 9 solution energies by 0.01 eV on average (0.3% of their size, and 0.03 eV at most).", "doubts": ["Some of these results are doubtful; see the notes after them."], "host": {"name": "AuAl₂", "structure": "fluorite", "space_group": "Fm-3m (225)", "r²SCAN lattice constants, Å": [6.012, 6.012, 6.012], "r²SCAN bulk modulus, GPa": 118, "supercell": "96 sites, at least 12.02 Å from their images", "formation energy, eV per atom": {"r²SCAN": -0.48, "PBEsol": -0.45, "RPBE": -0.42, "optB86b-vdW": -0.44}, "r²SCAN mean Bader charges, e": {"Au": -3.81, "Al": 1.9}, "r²SCAN chemical potentials, in eV from the pure elements'": {"Au-rich": {"Au": 0.0, "Al": -0.73}, "Al-rich": {"Au": -1.45, "Al": 0.0}}}, "sites": {"on the Au site": {"solution energy, eV": {"against pure Au": {"r²SCAN": 5.5, "PBEsol": 5.29, "RPBE": 5.29, "optB86b-vdW": 5.17}, "Au-rich": {"r²SCAN": 5.5, "PBEsol": 5.29, "RPBE": 5.29, "optB86b-vdW": 5.17}, "Al-rich": {"r²SCAN": 4.05, "PBEsol": 3.93, "RPBE": 4.03, "optB86b-vdW": 3.84}}, "agreement": "r²SCAN, PBEsol, RPBE and optB86b-vdW put its value against pure Au from 5.17 to 5.50 eV, a spread of 6% of r²SCAN's value.", "in r²SCAN": {"guest's nearest atoms' distances, Å": {"Al": [2.97, 3.01, 3.01, 3.28, 3.39, 3.39, 3.51, 3.73, 3.73], "Au": [3.11, 3.27, 3.27]}, "guest's Bader charge, e": 0.65, "guest's Bader volume, Å³": 17.6, "guest's moment, μB": 0.0, "relaxation volume, Å³": 16.3, "those distances in the perfect crystal, Å": {"Al": [2.6, 2.6, 2.6, 2.6, 2.6, 2.6, 2.6, 2.6]}, "guest's distance from the site, Å": 1.53, "largest move of a host atom, Å": 2.18, "strain energy of the fixed cell, eV": 0.06, "atoms around the guest (x y z from it, Å)": "Al 2.65 -0.96 -0.96; Al -1.00 -0.68 2.75; Al -1.00 2.75 -0.68; Au 0.68 -2.15 -2.15; Au -2.34 0.97 -2.06; Au -2.34 -2.06 0.97; Al -2.09 -1.79 -1.79; Al 2.19 -0.53 2.53; Al 2.19 2.53 -0.53"}}, "on the Al site": {"solution energy, eV": {"against pure Al": {"r²SCAN": 3.32, "PBEsol": 3.23, "RPBE": 3.2, "optB86b-vdW": 2.99}, "Au-rich": {"r²SCAN": 2.59, "PBEsol": 2.55, "RPBE": 2.58, "optB86b-vdW": 2.33}, "Al-rich": {"r²SCAN": 3.32, "PBEsol": 3.23, "RPBE": 3.2, "optB86b-vdW": 2.99}}, "agreement": "r²SCAN, PBEsol, RPBE and optB86b-vdW put its value against pure Al from 2.99 to 3.32 eV, a spread of 10% of r²SCAN's value.", "in r²SCAN": {"guest's nearest atoms' distances, Å": {"Au": [2.82, 2.82, 2.82, 2.83], "Al": [3.14, 3.14, 3.14, 3.14, 3.14, 3.15]}, "guest's Bader charge, e": 0.63, "guest's Bader volume, Å³": 15.5, "guest's moment, μB": 0.0, "relaxation volume, Å³": 20.3, "those distances in the perfect crystal, Å": {"Au": [2.6, 2.6, 2.6, 2.6], "Al": [3.01, 3.01, 3.01, 3.01, 3.01, 3.01]}, "guest's distance from the site, Å": 0.01, "largest move of a host atom, Å": 0.22, "strain energy of the fixed cell, eV": 0.09, "atoms around the guest (x y z from it, Å)": "Au -1.63 -1.63 1.63; Au 1.63 1.63 1.63; Au -1.63 1.63 -1.63; Au 1.63 -1.63 -1.63; Al 0.00 0.00 3.14; Al -3.14 0.00 -0.01; Al 0.00 3.14 -0.01; Al 0.00 -3.14 0.00; Al 3.14 0.00 0.00; Al 0.00 0.00 -3.15"}}}, "compared": {"Au-rich": {"lowest of these sites": {"r²SCAN": "Al site", "PBEsol": "Al site", "RPBE": "Al site", "optB86b-vdW": "Al site"}, "each route's highest saddle over the guest on its lowest site, or in a pair with a vacancy where that lies lower, eV": {"by Al vacancies": {"r²SCAN": 1.22, "PBEsol": 1.16, "RPBE": 1.12, "optB86b-vdW": 1.12}}, "such a pair's depth under the lowest site, with its vacancy paid for and with no clusters, eV": {"on Al sites": {"r²SCAN": 0.21, "PBEsol": 0.1, "RPBE": 0.48, "optB86b-vdW": 0.25}}}, "Al-rich": {"lowest of these sites": {"r²SCAN": "Al site", "PBEsol": "Al site", "RPBE": "Al site", "optB86b-vdW": "Al site"}, "each route's highest saddle over the guest on its lowest site, eV": {"by Al vacancies": {"r²SCAN": 1.74, "PBEsol": 1.73, "RPBE": 1.27, "optB86b-vdW": 1.53}}}}, "notes_on_the_results": {"doubts": ["In r²SCAN the guest and a vacancy on the Al sites still attract by 0.37 eV when 5.21 Å apart. If that comes from the cell's size, that site's solution, binding and activation energies are off by up to as much.", "The route by Al vacancies has doubts, which its own record lists."]}, "run_times": ["r²SCAN relaxation of the perfect supercell, in our DFT code (96 atoms): 43 s on 16 vCPUs (AMD EPYC).", "r²SCAN single points at the full cutoff, on the fine mesh with a search for lower electronic states, and on the coarse mesh, in our DFT code, 3 runs (96 atoms): 24 to 27 s each on one H100.", "single points in PBEsol, RPBE, optB86b-vdW, in our DFT code, 3 runs (96 atoms): 9 to 14 s each on one H100.", "relaxations of a reference crystal or molecule in each functional, in our DFT code, 8 runs (1 to 3 atoms): 5 to 15 s each on 8 vCPUs (AMD EPYC, Intel Xeon).", "a search for single sites' forms with the learned potential PET-MAD-S 1.6, which only proposes structures, 2 runs (96 atoms): 45 to 106 s each on 4 vCPUs (Intel Xeon).", "r²SCAN relaxations of one site, in our DFT code, 2 runs (96 atoms): 52 to 195 s each on 8 vCPUs (AMD EPYC 9755)."]}